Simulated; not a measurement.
{"formula": "NaCdPSe4", "space_group": "I-4", "property": "band gap", "method": {"name": "HSE06, without phonons or spin–orbit coupling, but for the values that name the coupling", "program": "dft", "known_error": "In our tests on 150 semiconductors to which it gave 1 to 4 eV, HSE06 missed the measured gap by 0.3 eV on average, and was up to about 1 eV too narrow in ionic ones."}, "notes": ["Coordinates of k are in the reciprocal axes of the conventional cell."], "structure": {"cell": {"a": 6.683, "c": 9.314}, "sites": [["Na", "2a", 0, 0, 0], ["Cd", "2b", 0, 0, 0.5], ["P", "2c", 0, 0.5, 0.25], ["Se", "8g", 0.1968, 0.2817, 0.3598]], "relaxed_in": "r²SCAN+rVV10", "starting_structure": "a calculated one from the Alexandria database"}, "values": {"band_gap_eV": 2.97, "gap_type": "indirect", "valence_top_at": "zone-boundary point k = (0.5, 0.5, 0)", "conduction_bottom_at": "zone-boundary point k = (0, 0, 1)", "least_direct_gap_eV": 3.23, "least_direct_gap_at": "zone-boundary point k = (0, 0, 1)", "band_gap_with_spin_orbit_eV": 2.95}, "ground_state": {"method": "r²SCAN+rVV10", "program": "dft", "energy_above_hull_meV_per_atom": 81, "band_gap_eV": 2.28, "magnetic_order": "none"}, "notes_on_the_results": {"notes": ["The gap with spin–orbit coupling is HSE06's, less the 0.02 eV that the coupling takes from the gap in r²SCAN on this structure."]}, "run_times": {"this_property": ["HSE06 single point with band energies (7 atoms, 4×4×4 k-mesh, bands at 1 k-point): 23 s on 16 vCPUs (Intel Xeon).", "r²SCAN single point, 2 runs (7 atoms): 9 s (4×4×4 k-mesh) and 14 s (192 k-points) on 4 vCPUs (Intel Xeon).", "r²SCAN single point with band energies, 4 runs (7 atoms, 4×4×4 k-mesh): from 9 s (bands at 15 k-points) to 18 s (bands at 54 k-points) on 4 vCPUs (Intel Xeon), summing to 52 s.", "r²SCAN+SOC single point with band energies (7 atoms, 4×4×4 k-mesh, with a search for the band edges over many further k-points): 24 s on 16 vCPUs (Intel Xeon).", "Together these used 18 vCPU-minutes.", "Of these, the runs added for a study of the band edges with spin–orbit coupling (methods run: r²SCAN, r²SCAN+SOC) used 11 vCPU-minutes.", "A calculation may also rest on runs that weren't added for it."]}}